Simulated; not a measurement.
{"formula": "RbGa3(SeO3)2F6", "space_group": "P6_3mc", "property": "lattice thermal conductivity", "of": {"temperature_K": 600}, "method": {"name": "the phonons' Boltzmann equation with three-phonon, four-phonon and isotope scattering, and wave-like tunnelling between branches, on forces from r²SCAN", "program": "The DFT code, phono3py 4.13 and FourPhonon 1.3, with our own scripts for the force constants", "known_error": "In our tests near 300 K, some in PBEsol, crystals that were too anharmonic for this method or had imaginary modes came out at 0.3 to 4 times the measured value."}, "notes": ["An element's sites are numbered in the order in which the structure lists them.", "Wavevectors q are in the reciprocal axes of the conventional cell.", "The remaining notes are on the crystal's structure and ground state.", "The gap in r²SCAN is typically 20 to 30% too narrow, by our tests."], "caution": "Some of these results are doubtful; see the notes after them.", "structure": {"cell": {"a": 7.181, "c": 11.737}, "sites": [["Rb", "2b", "1/3", "2/3", 0.0051], ["Ga", "6c", 0.1662, 0.8338, 0.305], ["Se", "2a", 0, 0, 0.0891], ["Se", "2b", "1/3", "2/3", 0.5224], ["O", "6c", 0.1244, 0.8756, 0.1507], ["O", "6c", 0.2092, 0.7908, 0.4615], ["F", "6c", 0.1283, 0.8717, 0.8457], ["F", "6c", 0.46, 0.54, 0.2679]], "relaxed_in": "r²SCAN", "starting_structure": "a measured one from the Crystallography Open Database"}, "values": {"conductivity_W_per_m_K": null}, "ground_state": {"method": "r²SCAN", "program": "dft", "energy_above_hull_meV_per_atom": 0, "magnetic_order": "none"}, "notes_on_the_results": {"notes": ["The conductivity isn't settled, since at 600 K the calculated widths of its phonons are on average 8.9% of their frequencies, and we trust this perturbation theory only up to 8%. Without four-phonon scattering, whose calculated rates are unsure once they are so high, the mean width would be 4.5%. The fitted force constants give no imaginary phonon.", "The solution itself came to 0.97 W/(m K), as a mean over directions. That and the figures below may be far off, and count as no values. In our tests, crystals that were too anharmonic mostly came out at 0.4 to 0.9 times their measured conductivities, but CuI at 4 times. The force constants were fitted to the forces in 40 randomly displaced supercells, with Born charges found by perturbation theory with r²SCAN.", "By direction, the solution came to 1.21 W/(m K) in the plane of a and b, and 0.49 along c.", "The heat capacity is 2.65 MJ/(m³ K). In displacements as large as classical thermal motion's, the cubic forces are 22% of the harmonic ones. The strongest bonds set that figure, which says little of a loosely held atom. Over all the modes, most of which carry little heat, the phonons' widths are on average 8.9% of their frequencies, and would be 4.5% without four-phonon scattering. Four-phonon collisions make 30% of the scattering of those that carry the heat.", "Half of the heat is carried by phonons below 59 cm⁻¹, and nine tenths below 328, in a spectrum that reaches 897 and whose widest gap runs from 538 to 757. Half is carried by free paths of over 2.3 nm, in modes that hold 1.9% of the heat capacity. Half is carried by phonons that are faster than 2.0 km/s, and half by those that live longer than 1.2 ps. These medians follow whichever modes still carry the heat, so more scattering can raise them. Those figures are of the mean over directions. In the worst one, half of the heat is carried by modes that hold 0.12% of the heat capacity, and the carriers' velocities have a median component that way of 1.7 km/s, and their lifetimes a median of 5.8 ps. In the best, those are 1.5%, 1.5 km/s and 0.97 ps.", "By frequency, in steps of 50 cm⁻¹ from zero, the shares of the heat are 40, 21, 10, 4, 4, 8, 6, 2 and 2%, with 3% above 450. By branch, counted from the lowest at each wavevector, the first 6 carry 8, 17, 10, 0, 3 and 0%, and the other 102 together 61%.", "These are the 8 modes with the largest shares of the heat on this mesh of 147 wavevectors, each with its number of equivalent wavevectors, its frequency, speed and lifetime, and their joint share: branch 2 at q = (1/7, 0, 0), ×6, 23 cm⁻¹, 2.5 km/s, 12 ps, 8.1%; branch 2 at q = (1/7, 0, 1/3), ×12, 28 cm⁻¹, 2.0 km/s, 6.2 ps, 6.0%; branch 3 at q = (0, 0, 1/3), ×2, 29 cm⁻¹, 2.8 km/s, 14 ps, 6.0%; branch 3 at q = (1/7, 0, 0), ×6, 38 cm⁻¹, 3.6 km/s, 2.5 ps, 3.5%; branch 5 at q = (1/7, 0, 1/3), ×12, 42 cm⁻¹, 2.4 km/s, 2.2 ps, 3.0%; branch 1 at q = (1/7, 0, 1/3), ×12, 27 cm⁻¹, 2.0 km/s, 2.5 ps, 2.3%; branch 9 at q = (2/7, 1/7, 1/3), ×24, 58 cm⁻¹, 2.6 km/s, 1.1 ps, 2.3%; branch 1 at q = (1/7, 0, 0), ×6, 14 cm⁻¹, 1.8 km/s, 5.7 ps, 2.1%. The modes nearest Γ also stand for the longer waves that the mesh misses, so their shares, and those of the lowest frequencies, depend on the mesh. The four-phonon rates are sampled at random, so the lifetime and share of a mode that is scattered mostly that way can be far off.", "It would be 38% higher without four-phonon scattering, 1% higher with one isotope of each element, and the same by relaxation times, which treat every collision as resisting the flow. Tunnelling between modes gives 52% of it, or 0.51 W/(m K), which is left out of the shares of the heat above. Our own correction for the longest sound waves, which phono3py's mesh samples poorly, gives 6% of the conductivity. In grains of 100 nm, whose walls scatter every phonon, it is 0.94 W/(m K), or 97% as much. That includes 0.51 W/(m K) of tunnelling, which was calculated again with the walls' scattering added to the modes' widths. Of the heat in those grains, tunnelling aside, half is carried below 62 cm⁻¹ and nine tenths below 333, and the lowest three branches carry 31%. With tunnelling, the conductivity within such a grain is 1.18 W/(m K) along a, 1.18 along b and 0.46 along c. Tunnelling isn't calculated again for the mean values without four-phonon scattering and with one isotope of each element, but is held at 0.51 W/(m K).", "By the fitted force constants, the lowest optical mode at Γ is 37 cm⁻¹, moving the atoms mostly perpendicular to c, with 30% of its kinetic energy on Rb, 26% on Ga, 17% on Se, 15% on F and 12% on O; and the lowest mode of the waves that double the cell, at A, is 24 cm⁻¹, moving the atoms mostly perpendicular to c, with 31% of its kinetic energy on Ga, 22% on Se (11% on Se1 and 11% on Se2), 17% on F, 16% on Rb and 14% on O. Under 40 cm⁻¹ the fit can be off by tens of cm⁻¹, and can hide a weak instability. A mode can be low because its atoms are heavy, so these shares needn't show which atom is held most loosely.", "At 600 K its phonons are strongly damped. Heat then also shifts their frequencies, which is left out, and can change the value by a third or more.", "A separate calculation of its harmonic spectrum, by frozen waves, found no imaginary mode at its own wavevectors."]}, "run_times": {"this_property": ["Drawing of randomly displaced supercells: 2 s on 4 vCPUs (AMD EPYC).", "r²SCAN single point, 42 runs: from 6 s (144 atoms, 1 k-point) to 96 s (180 atoms, 2 k-points) on 16 vCPUs, summing to 16 min.", "r²SCAN single point, 2 runs (108 atoms, 1 k-point): 13 to 16 s each on 4 vCPUs (AMD EPYC).", "r²SCAN DFPT permittivity and Born charges with their ground state (36 atoms, 32 k-points, further k-points of its own for the field's response): 24 s on 16 vCPUs (Intel Xeon).", "phono3py and FourPhonon, phonon Boltzmann transport with three-phonon scattering and randomly sampled four-phonon processes, after a fit of force constants to given forces (36 atoms, 147 three-phonon q-points): 5.6 min on 16 vCPUs (AMD EPYC).", "Together these used 5.9 vCPU-hours."]}}